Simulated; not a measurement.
{"formula": "Nd2NiO4", "space_group": "I4/mmm", "property": "Bader charges", "method": {"name": "r²SCAN+U (U = 2.4 eV on Ni), with Bader's analysis of the density", "program": "our DFT code", "known_error": "In our tests on ten compounds of lanthanides with 4f in the core, our DFT code's charge on the lanthanide was 0.03 to 0.08 e higher than VASP's, and no other element's differed by more."}, "notes": ["Sites are numbered by element in the order of the structure's list, and are given only where an element's atoms differ by 0.05 e or more.", "A Bader charge is not an oxidation state: in a salt it's usually smaller, and in an alloy it also counts how the atoms share the space.", "Our own script averages the atoms' charges, and gives any maximum of the density on a bond between two like atoms of a non-metal or metalloid to those atoms.", "The remaining notes are on the crystal's structure and ground state.", "Nd is calculated as trivalent, with its 4f electrons held in the core, so their moment and levels are left out. Its PAW file is pslibrary's, regenerated with an added f projector that was set by agreement with VASP.", "In our tests on oxides of divalent Mn or Ni, the gap in r²SCAN with a U was mostly too narrow, by up to 1.8 eV.", "r²SCAN+U can choose the wrong magnetic order, or give one to a crystal that really has none."], "caution": "The crystal's structure or ground state is in some doubt; see the notes after the results.", "values": {"mean_charges_e": {"Nd": 2.16, "Ni": 1.26, "O": -1.39}, "charges_of_unlike_sites_e": {"O1": -1.37, "O2": -1.42}, "mean_basin_volumes_Å3": {"Nd": 16.4, "Ni": 7.6, "O": 12.5}}, "structure": {"cell": {"a": 3.832, "c": 12.301}, "sites": [["Nd", "4e", 0, 0, 0.3646], ["Ni", "2a", 0, 0, 0], ["O", "4c", 0, 0.5, 0], ["O", "4e", 0, 0, 0.1776]], "relaxed_in": "r²SCAN+U (U = 2.4 eV on Ni)", "starting_structure": "a calculated one from the Materials Project"}, "ground_state": {"method": "r²SCAN+U", "program": "our DFT code", "energy_above_hull_meV_per_atom": 46, "magnetic_order_without_4f_moments": "antiferromagnetic"}, "notes_on_the_results": {"notes": ["The remaining notes are on the crystal's structure and ground state.", "Another structure of this formula, a measured one (COD 1006025) in space group Cmce, lies 17 meV per atom below the crystal."]}, "run_times": {"this_property": ["Our DFT code, r²SCAN+U single point with Bader charges (14 atoms, 200 k-points, spin-polarised): 17 s on 16 vCPUs (AMD EPYC)."]}}